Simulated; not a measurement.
{"formula": "TmFe4Ge2", "space_group": "Pnnm", "property": "orbital make-up of the electronic states", "method": {"name": "r²SCAN, with Löwdin's projections of the states", "program": "our DFT code", "known_error": "In our tests on 61 crystals, our DFT code and VASP agreed within 0.05 eV on a centre and 1 point on a share nine times in ten, but another choice of orbitals often changes a share by 10 to 60% of itself, and typically moves a centre by 0.1 eV, or by 0.3 for an early metal's d and 0.7 for a metal's p."}, "notes": ["Our DFT code projects the states on free atoms' orbitals, made orthogonal by Löwdin's method, and our own script averages over energy, so counts and shares are approximate.", "A shell's centre is the mean energy of the middle 80% of its filled states, over all its element's atoms, and its marks are the means around their 10% and 90% points. Its count includes its share of the bonds, so a formally empty shell has one too.", "Energies are from the Fermi level, and states are counted down to −12 eV, or −17 for Tm 5d, Ge 4s and Ge 4p. A shell may have gaps between its marks, so its centre is a mean and needn't be a level. Weight in a distant band can pull a mark far out, and the centre too.", "Densities of states are of both spins, and are converged to about 5%, except beside narrow peaks and in dips. Those at the Fermi level are averaged over about 0.1 eV, so beside a steep edge they take in its tail.", "The rest of the states lies in shells that aren't named, such as most elements' outer s, or in no orbital, as between the atoms. Most metals' empty p shells aren't projected on, so their neighbours' counts and shares take in part of that weight.", "The d shell of Tm is wide enough to take in part of the neighbours' states, so its weight in the filled states and at the Fermi level can be too high.", "The remaining notes are on the crystal's structure and ground state.", "Tm is calculated as trivalent, with its 4f electrons held in the core, so their moment and levels are left out. Its PAW file is pslibrary's, regenerated with an added f projector that was set by agreement with VASP.", "r²SCAN puts the magnetic metals Cr, Fe and Co too low in energy beside many of their compounds, so one that has been made can seem unstable, most of all where that element is among its competing phases.", "r²SCAN can give a metal moments that are too large, or that the real one lacks, and can choose the wrong order."], "structure": {"cell": {"a": 6.652, "b": 7.66, "c": 4.053}, "sites": [["Tm", "2a", 0, 0, 0], ["Fe", "4g", 0.1416, 0.3762, 0], ["Fe", "4g", 0.4392, 0.147, 0], ["Ge", "4g", 0.2533, 0.684, 0]], "relaxed_in": "r²SCAN", "starting_structure": "a calculated one from the Materials Project"}, "values": {"filled_shells": {"Tm 5d": {"electrons_per_atom": 2.4, "centre_eV": -2.68, "lower_mark_eV": -8.1, "upper_mark_eV": -0.5}, "Fe 3d": {"electrons_per_atom": 6.8, "centre_eV": -2.46, "lower_mark_eV": -4.4, "upper_mark_eV": -0.7}, "Ge 4s": {"electrons_per_atom": 1.4, "centre_eV": -9.49, "lower_mark_eV": -10.6, "upper_mark_eV": -5.2}, "Ge 4p": {"electrons_per_atom": 3.3, "centre_eV": -3.57, "lower_mark_eV": -5.7, "upper_mark_eV": -1.0}}, "states_at_the_fermi_level_per_eV_per_atom": 0.44, "mean_states_per_eV_per_atom_in_ranges_from_the_fermi_level": {"−1.5 to 0 eV": 0.98, "−0.3 to 0 eV": 0.5, "0 to 0.3 eV": 0.39, "0 to 1.5 eV": 0.53}, "shares_at_the_fermi_level_percent": {"Fe 3d": 64, "Ge 4p": 16, "Tm 5d": 12, "Ge 4s": 1, "the rest": 7}, "states_at_the_fermi_level_per_eV_per_atom_of_its_element": {"Tm 5d": 0.38, "Fe 3d": 0.5, "Ge 4s": 0.017, "Ge 4p": 0.24}}, "ground_state": {"method": "r²SCAN", "program": "our DFT code", "energy_above_hull_meV_per_atom": 31, "magnetic_order_without_4f_moments": "ferromagnetic"}, "notes_on_the_results": {"notes": ["Within 1.5 eV of the Fermi level the density of states, per eV and atom and averaged over about 0.1 eV, is highest (1.34) at −0.85 eV. Within 1.5 eV of the Fermi level it is lowest (0.38) at +0.25 eV."]}, "run_times": {"this_property": ["Our DFT code, r²SCAN single point with density of states (14 atoms, 270 k-points, 1,440-point k-mesh for the density of states, spin-polarised): 1.8 min on 16 vCPUs (AMD EPYC)."]}}